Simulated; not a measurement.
{"formula": "BaNd2ZnO5", "space_group": "I4/mcm", "property": "effective masses", "method": {"name": "r²SCAN without spin–orbit coupling or phonons, as the bare bands' conductivity masses, averaged over each edge's carriers at 300 K", "program": "Our DFT code and BoltzTraP2 26.3.1", "known_error": "We have no test with 4f electrons in the core, and in our tests against HSE06 with spin–orbit coupling, r²SCAN's mean masses were 8% off for the electrons of 12 semiconductors and 13% off for the holes of nine, which were mostly too light."}, "notes": ["A carrier's mass is the harmonic mean over directions.", "The distance to the next band is the least at one k-point, among the states within 0.1 eV of the edge.", "Real 4f levels, which are left out, can lie within the gap, and then take the place of a band edge.", "Coordinates of k are in the reciprocal axes of the conventional cell.", "The remaining notes are on the crystal's structure and ground state.", "Nd is calculated as trivalent, with its 4f electrons held in the core, so their moment and levels are left out. Its PAW file is pslibrary's, regenerated with an added f projector that was set by agreement with VASP.", "The gap in r²SCAN is usually too narrow, but the 4f levels that are left out, above all Pr's and Tb's, can really lie inside a wide gap, and make the real one narrower still."], "structure": {"cell": {"a": 6.771, "c": 11.561}, "sites": [["Ba", "4a", 0, 0, 0.25], ["Nd", "8h", 0.1726, 0.6726, 0], ["Zn", "4b", 0, 0.5, 0.25], ["O", "4c", 0, 0, 0], ["O", "16l", 0.1442, 0.6442, 0.3687]], "relaxed_in": "r²SCAN", "starting_structure": "a measured one from the Crystallography Open Database"}, "values": {"electron_mass_mₑ": 0.76, "electron_masses_by_direction_mₑ": {"in the ab plane": 0.59, "along c": 1.8}, "electron_density_of_states_mass_mₑ": 0.84, "effective_density_of_conduction_states_at_300_K_per_cm3": 1.9e+19, "conduction_bottom_at": "zone-boundary point k = (0, 0, 1)", "distance_to_the_next_conduction_band_eV": 0.96, "hole_mass_mₑ": 1.5, "hole_density_of_states_mass_mₑ": 2.5, "effective_density_of_valence_states_at_300_K_per_cm3": 1e+20, "valence_top_at": "Γ", "distance_to_the_next_valence_band_eV": 0.0}, "ground_state": {"method": "r²SCAN", "program": "our DFT code", "energy_above_hull_meV_per_atom": 0, "magnetic_order_without_4f_moments": "none"}, "notes_on_the_results": {"notes": ["Two bands meet at the valence top."]}, "run_times": {"this_property": ["Our DFT code, r²SCAN single point with band energies, 2 runs (18 atoms, 32 k-points): 8 s (bands at 13 k-points) and 15 s (bands at 27 k-points) on 4 vCPUs (AMD EPYC).", "Our DFT code, r²SCAN single point with band energies, 4 runs (18 atoms, 32 k-points): from 14 s (bands at 165 k-points) to 22 s (bands at 320 k-points) on 16 vCPUs (AMD EPYC), summing to 76 s.", "BoltzTraP2, band interpolation and Boltzmann transport (18 atoms, 5 bands, 392 irreducible k-points): 10 s on 4 vCPUs (Intel Xeon).", "Together these used 22 vCPU-minutes."]}}